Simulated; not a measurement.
{"formula": "RhIr2Al3", "space_group": "P4/mmm", "property": "plasma frequency and Fermi velocity", "method": {"name": "r²SCAN", "program": "The DFT code and BoltzTraP2 26.3.1", "known_error": "In our tests on 28 metals, its plasma frequencies missed the measured ones by 13% in the median and were mostly too high, most of all in the magnets Fe and FeSn, at 1.7 and 2.6 times the measured."}, "notes": ["BoltzTraP2 interpolated the bands from 576 irreducible k-points. The sums over the Fermi surface are at 300 K, without spin–orbit coupling. The plasma frequency is Drude's, unscreened. All electrons are taken to have one mean free path λ, which isn't calculated. Correlations that make electrons heavier are left out."], "structure": {"cell": {"a": 2.987, "c": 8.966}, "sites": [["Rh", "1a", 0, 0, 0], ["Ir", "2g", 0, 0, 0.3325], ["Al", "1d", 0.5, 0.5, 0.5], ["Al", "2h", 0.5, 0.5, 0.1639]], "relaxed_in": "r²SCAN", "starting_structure": "a calculated one from the Alexandria database"}, "values": {"plasma_frequency_eV": 4.05, "rms_fermi_velocity_1e5_m_per_s": 6.29, "resistivity_times_mean_free_path_1e-16_ohm_m2": 22.6, "lowest_plasma_frequency_eV": 3.97, "highest_plasma_frequency_eV": 4.2, "resistivity_times_mean_free_path_along_best_axis_1e-16_ohm_m2": 21.7, "resistivity_times_mean_free_path_along_worst_axis_1e-16_ohm_m2": 24.8}, "ground_state": {"method": "r²SCAN", "program": "dft", "energy_above_hull_meV_per_atom": 1, "magnetic_order": "none"}, "notes_on_the_results": {"notes": ["The plasma frequency is 3.97 eV in the ab plane and 4.20 along c, with a root mean square of 4.05. On their own k-mesh, these sums have 0.21 states per eV and atom at the Fermi level.", "The resistivity times λ is 21.7 × 10⁻¹⁶ Ω m² in the ab plane and 24.8 along c, with a harmonic mean of 22.6."]}, "run_times": {"this_property": ["r²SCAN single point with band energies, 4 runs (6 atoms, 486 k-points): from 10 s (bands at 105 k-points) to 17 s (bands at 320 k-points) on 4 vCPUs (AMD EPYC), summing to 57 s.", "r²SCAN single point with band energies (6 atoms, 486 k-points, bands at 576 k-points): 9 s on 16 vCPUs (AMD EPYC).", "BoltzTraP2, band interpolation and Boltzmann transport, 3 runs (6 atoms, 6 bands): from 13 s (105 irreducible k-points) to 14 s (576 irreducible k-points) on 4 vCPUs (AMD EPYC), summing to 41 s.", "Together these used 8.9 vCPU-minutes."]}}